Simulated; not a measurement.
{"material": "amorphous SiO₂/largely crystalline HfO₂ with an oxide layer of 75% Ba and 25% La", "family": "dipole layers between amorphous silica and largely crystalline hafnia", "design": {"dopant": "Ba", "codopant": "La", "share": 25}, "added_cations_1e14_per_cm2": {"Ba": 5.44, "La": 1.81}, "method": "Learned potentials made this structure. NEP89 quenched the two films, and PET-MAD relaxed them, and then, with every mass set to 25 u, melted the middle of the stack at 5000 K, held it at 3200 K for 4.5 ps, cooled it to 1400 K in 9 ps and then to 100 K, and relaxed it. r²SCAN at 500 eV (PAW, Γ point, dipole correction) then relaxed it for up to 12 steps, towards 0.12 eV/Å. Atoms tagged 0 stayed where the potentials put them, and those tagged 2 moved as one body. The undoped stacks' and crystalline oxides' values were calculated beforehand in the DFT code, with the same PAW files. A threshold shift is the vacuum step of a blank, which is the same stack with a layer of HfO₂, less this stack's.", "check_against_measurements": "This method missed its check: for six elements, differences between mean shifts were 0.32 V off, where 0.25 was allowed and predicting no change gives 0.44. That supports a large change's direction, and not its size. The other quantities are unchecked. No measured shift was compared for Ba.", "limits": "There is no silicon channel, gate metal or fixed charge, and the layer was put at the interface by hand. The potentials have no explicit long-range electrostatics. PET-MAD's energies favour large dipoles more than r²SCAN's do, so it probably exaggerates differences between layers. The slab's free faces can set its gap. The melt's height is fixed by an assumed volume for each oxide, which the added thickness mostly repeats.", "note": "This is one small glass. Its step scatters from glass to glass by 0.6 to 1.2 V, depending on the layer, so only the mean of many is a prediction. A state's shares are as the DFT code divides it among the atoms, and another division would give other shares.", "zero_of_the_shifts": "The blank only adds HfO₂ to HfO₂, which should shift nothing, yet its vacuum step lies 0.26 ± 0.05 V from that of the stack with no layer, for an unknown cause. So the zero of these shifts is unsure by about that much, and those from the blank were mostly more negative than the measured ones.", "threshold_shift_of_all_cells_V": {"mean": -1.266, "standard_error": 0.076, "cells": 128, "mean_from_the_stack_with_no_layer": -1.001}, "r2SCAN": {"vacuum_step_hafnia_less_silica_eV": 1.977, "slab_gap_eV": 2.352, "highest_filled_state_shares": {"O": 0.95, "Si": 0.0, "Hf": 0.04, "Ba": 0.0, "La": 0.0}, "lowest_empty_state_shares": {"O": 0.65, "Si": 0.33, "Hf": 0.0, "Ba": 0.02, "La": 0.0}, "threshold_shift_V": -3.394, "largest_force_left_eV_per_angstrom": 0.063, "dopants": {"Ba": {"effective_coordination_number": 5.17, "oxygen_bond_angstrom": 2.651, "share_of_its_oxygens_on_Si": 0.52, "share_of_its_oxygens_on_Hf": 0.48}, "La": {"effective_coordination_number": 5.01, "oxygen_bond_angstrom": 2.404, "share_of_its_oxygens_on_Si": 0.56, "share_of_its_oxygens_on_Hf": 0.44}}, "Si_O_Si_bridges": 45, "oxygens_on_one_Si": 7, "O_O_bonds": 0}, "structure_from_the_learned_potentials": {"cell_angstrom": [10.5, 10.5, 30.0], "elements": "O O O O O O Si O O O O O Si Si O O Si O O Si O O Si Si O O O Si O Si Si O O O O O Si O O O Si O O Si Si Si O Si Si Si Si Si O O Si Si O O O O O Si O O Si O O O O O O O Hf O Hf Hf O Hf Hf Hf O Hf O O O O O O O Hf Hf O Hf Hf O O O O Hf O O O Hf O O O O Hf O O O O O Hf O O O Hf Hf Hf O Hf O O O Hf Hf O O O O O O O O O O Hf Hf O O O Hf O Ba O O O Ba O Ba O O La Ba O Ba Ba O La O", "tags": "11011101000011110100001111110101011001101010001011111001111110011000000121112121222212212121211121221121211211122111211112222122112212222121112211111111111111111", "positions_angstrom": [[1.513, 3.824, 11.51], [1.671, 8.406, 12.065], [5.738, 10.232, 6.456], [3.737, 5.114, 10.561], [5.899, 4.747, 12.656], [4.179, 0.359, 10.985], [6.43, 6.566, 7.684], [7.431, 6.751, 12.955], [1.25, 0.537, 7.569], [0.655, 1.933, 5.448], [3.642, 8.702, 6.894], [6.142, 5.999, 9.206], [5.507, 3.008, 13.024], [4.74, 6.299, 10.13], [10.062, 1.335, 9.223], [4.934, 9.272, 13.058], [0.728, 7.141, 8.085], [2.224, 1.717, 9.655], [9.621, 7.134, 5.538], [8.644, 1.46, 8.423], [10.139, 5.967, 7.842], [3.02, 0.403, 5.776], [5.823, 6.301, 12.817], [9.552, 10.106, 12.037], [0.172, 10.255, 13.21], [8.792, 0.966, 11.724], [3.976, 3.2, 12.369], [8.178, 8.008, 13.742], [0.461, 9.756, 5.343], [5.334, 8.517, 14.444], [0.999, 1.764, 8.605], [2.762, 5.476, 13.116], [2.16, 6.698, 7.432], [0.836, 7.35, 9.703], [6.849, 2.656, 12.02], [4.944, 6.432, 6.969], [1.363, 0.512, 5.952], [7.815, 2.323, 9.556], [4.656, 9.022, 15.755], [7.773, 0.113, 8.197], [3.211, 0.402, 9.708], [8.379, 9.39, 6.026], [9.311, 3.523, 11.387], [7.14, 9.61, 7.083], [4.124, 10.233, 6.833], [3.674, 7.267, 7.604], [2.723, 0.132, 13.163], [10.28, 2.947, 6.433], [3.005, 4.426, 11.931], [1.624, 9.46, 13.357], [1.177, 8.719, 10.558], [8.158, 2.36, 11.172], [10.262, 5.608, 12.49], [0.056, 8.493, 7.489], [9.87, 8.713, 6.036], [4.266, 0.193, 12.614], [10.237, 9.46, 10.702], [1.768, 8.583, 14.671], [5.884, 3.214, 14.606], [9.427, 7.548, 14.574], [0.059, 3.411, 13.84], [9.252, 5.818, 6.486], [8.962, 2.128, 6.971], [5.352, 7.015, 11.434], [0.118, 4.02, 12.36], [9.746, 4.379, 5.842], [3.961, 7.389, 9.2], [6.796, 8.162, 7.747], [7.65, 5.815, 6.891], [4.055, 0.388, 8.327], [0.745, 3.134, 7.749], [2.241, 9.589, 9.749], [5.194, 6.745, 23.127], [8.646, 4.119, 20.148], [5.214, 0.53, 19.218], [8.527, 4.349, 17.976], [5.193, 2.861, 24.6], [6.969, 8.368, 20.452], [3.443, 4.157, 24.23], [1.811, 0.564, 19.259], [1.694, 2.862, 24.603], [6.945, 9.408, 24.228], [10.444, 0.378, 22.842], [6.943, 2.907, 22.646], [10.465, 1.622, 19.022], [5.196, 8.113, 24.598], [5.193, 0.053, 24.652], [1.684, 1.795, 21.021], [3.442, 2.906, 22.645], [1.617, 5.683, 18.793], [3.444, 9.407, 24.228], [9.04, 9.386, 19.997], [6.941, 4.157, 24.23], [10.43, 3.11, 20.445], [8.476, 2.971, 16.606], [0.345, 7.283, 18.724], [3.444, 0.379, 22.838], [8.86, 0.186, 17.159], [8.692, 6.743, 23.128], [10.447, 8.158, 22.642], [6.871, 9.842, 18.948], [8.685, 1.72, 21.01], [10.444, 9.405, 24.229], [1.753, 6.936, 20.97], [3.445, 5.63, 22.841], [1.444, 10.407, 17.403], [5.169, 1.777, 20.936], [1.693, 6.743, 23.126], [0.097, 4.323, 18.471], [5.163, 7.0, 21.037], [6.972, 1.882, 19.019], [8.694, 8.112, 24.599], [8.693, 0.054, 24.657], [6.874, 3.171, 20.535], [5.179, 4.337, 20.819], [1.925, 6.101, 16.746], [10.445, 2.905, 22.648], [8.57, 0.617, 19.072], [10.471, 8.036, 20.547], [3.366, 3.261, 20.542], [3.515, 9.823, 18.976], [5.195, 1.494, 23.127], [3.445, 8.156, 22.643], [1.693, 5.303, 24.653], [5.193, 5.303, 24.655], [5.179, 5.823, 19.391], [1.694, 1.493, 23.13], [8.695, 2.862, 24.603], [8.577, 5.722, 16.663], [6.488, 4.431, 18.572], [8.69, 5.303, 24.656], [6.942, 5.629, 22.84], [3.527, 7.165, 18.917], [6.947, 8.158, 22.642], [1.693, 8.112, 24.597], [6.946, 0.381, 22.84], [1.695, 0.053, 24.655], [3.441, 8.412, 20.54], [10.443, 4.157, 24.232], [3.315, 1.946, 19.021], [5.205, 9.475, 20.766], [8.688, 7.09, 21.041], [8.696, 1.495, 23.131], [10.441, 5.63, 22.842], [8.161, 4.515, 14.538], [8.47, 8.99, 12.473], [3.513, 4.635, 18.852], [5.064, 1.019, 17.289], [8.645, 8.09, 17.286], [5.193, 1.297, 13.28], [8.787, 6.249, 10.643], [6.679, 7.14, 18.935], [6.998, 8.701, 14.652], [2.767, 8.58, 17.013], [0.118, 1.64, 16.094], [5.131, 6.921, 14.135], [4.429, 3.324, 16.836], [6.799, 0.86, 15.687], [1.532, 9.474, 20.483], [1.135, 6.256, 14.533], [1.602, 4.302, 20.518]]}, "structure_after_r2SCAN": {"cell_angstrom": [10.5, 10.5, 30.0], "elements": "O O O O O O Si O O O O O Si Si O O Si O O Si O O Si Si O O O Si O Si Si O O O O O Si O O O Si O O Si Si Si O Si Si Si Si Si O O Si Si O O O O O Si O O Si O O O O O O O Hf O Hf Hf O Hf Hf Hf O Hf O O O O O O O Hf Hf O Hf Hf O O O O Hf O O O Hf O O O O Hf O O O O O Hf O O O Hf Hf Hf O Hf O O O Hf Hf O O O O O O O O O O Hf Hf O O O Hf O Ba O O O Ba O Ba O O La Ba O Ba Ba O La O", "tags": "11011101000011110100001111110101011001101010001011111001111110011000000121112121222212212121211121221121211211122111211112222122112212222121112211111111111111111", "positions_angstrom": [[1.543, 3.888, 11.457], [1.71, 8.509, 12.038], [5.738, 10.232, 6.456], [3.757, 5.131, 10.52], [5.882, 4.857, 12.594], [4.22, 0.386, 10.94], [6.43, 6.566, 7.684], [7.423, 6.867, 12.917], [1.25, 0.537, 7.569], [0.655, 1.933, 5.448], [3.642, 8.702, 6.894], [6.142, 5.999, 9.206], [5.529, 3.093, 12.966], [4.751, 6.322, 10.14], [10.066, 1.316, 9.201], [4.949, 9.34, 13.014], [0.728, 7.141, 8.085], [2.226, 1.727, 9.64], [9.621, 7.134, 5.538], [8.644, 1.46, 8.423], [10.139, 5.967, 7.842], [3.02, 0.403, 5.776], [5.816, 6.404, 12.803], [9.562, 10.188, 11.956], [0.198, 10.384, 13.095], [8.809, 1.052, 11.638], [4.004, 3.238, 12.3], [8.19, 8.132, 13.678], [0.461, 9.756, 5.343], [5.371, 8.635, 14.425], [0.999, 1.764, 8.605], [2.818, 5.535, 13.073], [2.16, 6.698, 7.432], [0.862, 7.373, 9.687], [6.885, 2.794, 11.957], [4.944, 6.432, 6.969], [1.363, 0.512, 5.952], [7.842, 2.381, 9.509], [4.706, 9.198, 15.714], [7.773, 0.113, 8.197], [3.216, 0.414, 9.707], [8.379, 9.39, 6.026], [9.352, 3.616, 11.334], [7.14, 9.61, 7.083], [4.124, 10.233, 6.833], [3.674, 7.267, 7.604], [2.761, 0.266, 13.097], [10.28, 2.947, 6.433], [3.027, 4.474, 11.905], [1.646, 9.607, 13.297], [1.187, 8.749, 10.537], [8.193, 2.467, 11.129], [10.322, 5.781, 12.29], [0.056, 8.493, 7.489], [9.87, 8.713, 6.036], [4.315, 0.269, 12.577], [10.242, 9.486, 10.637], [1.781, 8.761, 14.622], [5.876, 3.322, 14.537], [9.483, 7.705, 14.446], [0.101, 3.693, 13.803], [9.252, 5.818, 6.486], [8.962, 2.128, 6.971], [5.336, 7.107, 11.409], [0.153, 4.19, 12.281], [9.746, 4.379, 5.842], [3.961, 7.389, 9.2], [6.796, 8.162, 7.747], [7.65, 5.815, 6.891], [4.055, 0.388, 8.327], [0.745, 3.134, 7.749], [2.249, 9.607, 9.705], [5.091, 7.146, 23.007], [8.524, 4.503, 20.043], [5.13, 0.882, 19.129], [8.392, 4.735, 17.884], [5.09, 3.262, 24.48], [6.887, 8.728, 20.33], [3.341, 4.558, 24.11], [1.727, 0.931, 19.187], [1.591, 3.263, 24.483], [6.842, 9.809, 24.108], [10.341, 0.779, 22.722], [6.841, 3.308, 22.526], [10.388, 1.997, 18.915], [5.093, 8.514, 24.478], [5.091, 0.454, 24.532], [1.591, 2.187, 20.899], [3.339, 3.307, 22.525], [1.532, 6.051, 18.754], [3.341, 9.809, 24.108], [8.969, 9.766, 19.869], [6.839, 4.558, 24.11], [10.317, 3.493, 20.342], [8.39, 3.298, 16.585], [0.278, 7.672, 18.596], [3.341, 0.78, 22.718], [8.846, 0.527, 17.075], [8.589, 7.144, 23.008], [10.344, 8.559, 22.522], [6.797, 10.199, 18.804], [8.59, 2.104, 20.87], [10.341, 9.806, 24.109], [1.66, 7.3, 20.824], [3.342, 6.031, 22.721], [1.389, 10.761, 17.314], [5.058, 2.168, 20.816], [1.59, 7.144, 23.006], [-0.025, 4.722, 18.356], [5.065, 7.391, 20.904], [6.848, 2.228, 18.897], [8.591, 8.513, 24.479], [8.59, 0.455, 24.537], [6.757, 3.538, 20.423], [5.087, 4.73, 20.713], [1.866, 6.384, 16.639], [10.342, 3.306, 22.528], [8.48, 0.993, 18.975], [10.381, 8.424, 20.438], [3.273, 3.634, 20.434], [3.41, 10.191, 18.908], [5.092, 1.895, 23.007], [3.342, 8.558, 22.523], [1.591, 5.704, 24.533], [5.09, 5.704, 24.535], [5.082, 6.194, 19.279], [1.591, 1.894, 23.01], [8.592, 3.264, 24.483], [8.328, 6.051, 16.502], [6.352, 4.764, 18.445], [8.587, 5.704, 24.536], [6.84, 6.03, 22.72], [3.429, 7.529, 18.798], [6.844, 8.559, 22.522], [1.59, 8.513, 24.477], [6.843, 0.782, 22.72], [1.592, 0.454, 24.535], [3.355, 8.78, 20.441], [10.34, 4.558, 24.112], [3.228, 2.314, 18.91], [5.128, 9.858, 20.639], [8.593, 7.48, 20.907], [8.593, 1.896, 23.011], [10.339, 6.031, 22.722], [8.128, 4.648, 14.481], [8.458, 9.089, 12.38], [3.41, 4.997, 18.754], [4.904, 1.289, 17.172], [8.634, 8.424, 17.205], [5.28, 1.369, 13.18], [8.746, 6.445, 10.646], [6.601, 7.486, 18.817], [7.03, 8.842, 14.588], [2.723, 8.951, 16.952], [0.106, 2.076, 16.176], [5.16, 7.033, 14.133], [4.381, 3.647, 16.768], [6.718, 1.028, 15.717], [1.438, 9.849, 20.402], [1.158, 6.419, 14.511], [1.492, 4.68, 20.407]]}, "run_times": ["melt and quench of 2 cells with the learned potential PET-MAD, 64 runs (161 atoms): 2,527 to 5,559 s each on 4 vCPUs (AMD EPYC, Intel Xeon).", "r²SCAN relaxation, 128 runs (161 atoms): 138 to 1,475 s each on 16 vCPUs (AMD EPYC, Intel Xeon).", "HSE06 single point, 4 runs (161 atoms): 414 to 770 s each on 16 vCPUs (AMD EPYC, Intel Xeon)."]}